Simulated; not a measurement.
{"formula": "MoS2", "space_group": "R3m", "property": "a dopant's or impurity's charge states, levels and formation energy", "of": {"defect": "Si on S's site", "site": ["S", "3a", 0, 0, 0.417]}, "series": ["Guests on S's site in MoS2 (R3m)", "Si on S's site in different crystals"], "results": {"r²SCAN+rVV10": {"method": {"name": "r²SCAN+rVV10 supercell at one k-point, searched from several starting structures in PBEsol, corrected for its size, and set against HSE06's band edges, with the energies of the states that are stable or nearly so from a larger supercell of 96 atoms at four k-points", "program": "VASP 6.6.1 for the supercells and the alignment of the band edges, and our DFT code for the host's permittivities, gap in HSE06 and competing phases, with our own scripts for the search, the relaxations and the size correction", "known_error": "As it's run here, against 16 measured levels of s and p elements on a site (12 in Si or Ge), this method was 0.09 eV off on average, or 7% of the gap (34% at worst), where guessing mid-gap is 31% off. That passed our mark. It gave no value for 2 more. The tests of the method as it's run here weren't blind: the calculation, and our rules for which values count, were refined after results on those cases had been seen, though nothing was fitted to them. Formation energies were checked only for 8 interstitial 3d metals in Si, and were 0.43 eV (16%) from measured ones on average, and mostly too low.", "formation_energies": "They are VASP's, all lowered by 0.01 eV, which is our DFT code's difference from it on single points at a charge of −1, each with its own elements. That is because VASP's PAW files here are lighter."}, "values": {"host_band_gap_in_HSE06_eV": 1.43, "stable_charges": [0, -1, -2], "further_charges_may_be_stable": true, "transition_levels": [{"charges": "0/-1", "above_valence_band_eV": null, "below_conduction_band_eV": null}, {"charges": "-1/-2", "above_valence_band_eV": 1.09, "below_conduction_band_eV": 0.33}], "formation_energy_with_fermi_level_at_valence_band_top_eV": {"0": 2.66, "-1": 2.99, "-2": 4.09}, "formation_energy_with_fermi_level_in_mid_gap_eV": 2.28, "growth_for_these_energies": {"favours_the_defect": "most", "chemical_potentials_from_elements_at_0_K_eV": {"Si": -0.59, "S": -1.33}, "in_equilibrium_with": ["solid MoSi₂ from the Materials Project"]}, "unpaired_electrons": {"0": 0, "-1": 1, "-2": 0}, "capture_of_a_carrier": {"check_of_the_relaxation_energy": {"method": "r²SCAN+rVV10 in VASP, on its own structures, corrected for each cell's size", "in_the_first_supercell_at_one_k_point_eV": 0.08, "in_96_atoms_with_four_k_points_eV": 0.06}, "charge_before": 0, "captures": "electron", "zero_phonon_line_eV": 1.09, "relaxation_energy_eV": 0.08, "mean_phonon_energy_meV": null, "huang_rhys_factor": null, "classical_barrier_to_nonradiative_capture_eV": null, "emission_peak_if_radiative_eV": 1.01, "emission_width_at_300_K_eV": 0.15}}, "bader_charges": {"method": "Bader's partition of r²SCAN+rVV10's density in our DFT code, on VASP's structures and spins, in units of e. They are usually much smaller than formal charges.", "by_the_cell's_charge": {"0": {"guest": 0.24, "atom_that_it_replaces": -0.66, "nearest_neighbours": [{"element": "Mo", "count": 3, "mean_charge": 1.09, "in_the_perfect_crystal": 1.33}]}, "−1": {"guest": 0.15, "atom_that_it_replaces": -0.66, "nearest_neighbours": [{"element": "Mo", "count": 3, "mean_charge": 1.07, "in_the_perfect_crystal": 1.33}]}, "−2": {"guest": 0.05, "atom_that_it_replaces": -0.66, "nearest_neighbours": [{"element": "Mo", "count": 3, "mean_charge": 1.05, "in_the_perfect_crystal": 1.33}]}}}, "second_code": {"method": "Our DFT code repeated the stable states in r²SCAN+rVV10 as single points on VASP's structures and spins, with its own PAW files and its own energies of the elements. It then searched each for a lower electronic state, with the spin free and the atoms held. The structures, the band edges, any change in a larger supercell and any hydrogen-like estimate are taken from the first calculation, so those aren't checked.", "levels_above_valence_band": {"(−1/−2)": {"VASP_eV": 1.09, "dft_eV": 1.09, "difference_as_percent_of_the_gap": -0.4}}, "formation_energy_from_the_elements_in_mid_gap": {"VASP_eV": 3.03, "dft_eV": 3.02, "difference_as_percent": -0.4}, "search_by_charge": {"0": "It found no state more than 0.05 eV lower.", "−1": "It found no state more than 0.05 eV lower.", "−2": "It found no state more than 0.05 eV lower."}}, "g0w0": {"method": "Our DFT code ran G₀W₀ from r²SCAN, without spin–orbit coupling, on the host's own cell, with a k-mesh of 9×9×4, and on the defect's closed shells, with the supercell's 48 sites and one k-point. A closed shell's quasiparticle gives the level with the atoms held, and our own code corrects that for the cell's size, taking its charge as a point. It also adds the change that treating the layers as dielectric slabs makes to r²SCAN+rVV10's level in that cell. VASP's energy of the relaxation that follows is added where an electron leaves, and subtracted where one arrives. A level that takes several electrons at once is the mean of its steps. These levels weren't converged in the cell's size or checked against measurements, and a d or f level can depend strongly on the functional from which G₀W₀ starts.", "host's_gap_eV": 1.37, "levels": {"(−1/−2)": {"r²SCAN+rVV10's_level_as_percent_of_HSE06's_gap": 77, "G₀W₀'s_level_above_its_valence_band_eV": 1.09, "as_percent_of_its_gap": 79, "steps": [{"from_charge": -2, "to_charge": -1, "G₀W₀'s_level_with_the_atoms_held_eV": 1.0, "r²SCAN+rVV10's_relaxation_energy_eV": 0.14, "change_in_a_larger_supercell_eV": -0.05}]}}}}, "HSE06": {"method": {"name": "HSE06 supercell at one k-point, with the atoms relaxed from where r²SCAN+rVV10 left them after a search in PBEsol, and corrected for its size, with r²SCAN+rVV10's changes of energy in a larger supercell of 96 atoms at four k-points", "program": "Our DFT code, after the semilocal runs in VASP 6.6.1, with our own scripts for the search, the relaxations and the size correction", "known_error": "As it's run here, against 18 measured levels of s and p elements on a site (13 in Si or Ge), this method was 0.08 eV off on average, or 9% of the gap (36% at worst), and mostly too high, where guessing mid-gap is 32% off. That passed our mark. The tests of the method as it's run here weren't blind: the calculation, and our rules for which values count, were refined after results on those cases had been seen, though nothing was fitted to them."}, "values": {"host_band_gap_eV": 1.3, "stable_charges": [0, -1, -2], "further_charges_may_be_stable": true, "transition_levels": [{"charges": "0/-1", "above_valence_band_eV": 0.25, "below_conduction_band_eV": 1.05}, {"charges": "-1/-2", "above_valence_band_eV": 1.02, "below_conduction_band_eV": 0.27}]}}, "DD-RSH-CAM": {"method": {"name": "DD-RSH-CAM supercell at one k-point, with the atoms relaxed from where r²SCAN+rVV10 left them after a search in PBEsol, and corrected for its size, with r²SCAN+rVV10's changes of energy in a larger supercell of 96 atoms at four k-points", "program": "Our DFT code, after the semilocal runs in VASP 6.6.1, with our own scripts for the search, the relaxations and the size correction", "known_error": "As it's run here, against 16 measured levels of s and p elements on a site (13 in Si or Ge), this method was 0.10 eV off on average, or 10% of the gap (42% at worst), and mostly too high, where guessing mid-gap is 31% off. That passed our mark. It gave no value for 2 more. The tests of the method as it's run here weren't blind: the calculation, and our rules for which values count, were refined after results on those cases had been seen, though nothing was fitted to them."}, "values": {"host_band_gap_eV": 1.32, "stable_charges": [0, -1, -2], "further_charges_may_be_stable": true, "transition_levels": [{"charges": "0/-1", "above_valence_band_eV": 0.29, "below_conduction_band_eV": 1.04}, {"charges": "-1/-2", "above_valence_band_eV": 0.98, "below_conduction_band_eV": 0.34}]}}}, "formation_energy_from_the_elements_in_mid_gap": {"about": "The guest comes from its element at 0 K, and any atom that it replaces returns to its own, so no compound limits their chemical potentials. The Fermi level is in the middle of HSE06's gap, and each method has its own lowest charge there. The elements have r²SCAN's structures and magnetic orders in each method, but for weak moments and moves worth under 0.05 eV, and any change that r²SCAN found in a larger supercell is added in each. Unless it's noted otherwise, the r²SCAN and rev-vdW-DF2 values are VASP's, shifted by our DFT code's difference from it on single points in r²SCAN. The HSE06 value comes from the same code and supercells as its levels, with no dispersion forces. The rev-vdW-DF2 value comes from single points in VASP on r²SCAN's structures and spins, at each charge within 0.5 eV of the lowest in r²SCAN. HSE06's and rev-vdW-DF2's formation energies haven't been checked against measurements.", "r²SCAN+rVV10": {"program": "VASP, shifted towards our DFT code", "charge": -1, "energy_eV": 3.02}, "HSE06": {"program": "our DFT code", "charge": -1, "energy_eV": 2.87, "by_charge_with_fermi_level_at_valence_band_top_eV": {"0": 3.27, "−1": 3.52, "−2": 4.54}}, "rev-vdW-DF2": {"program": "VASP, shifted towards our DFT code", "charge": -1, "energy_eV": 2.84}, "agreement": {"on_the_sign": "they agree", "spread_eV": 0.18, "spread_as_percent_of_the_mean_size": 6}}, "explaining_quantities": {"about": "These are for the first supercell, and the charges that came out stable, except those whose energy is only an estimate. Each functional relaxes from the last one's structure, and stops once it's predicted to gain under 8 meV more (16 in r²SCAN, after its first step), so distances may be a few hundredths of an Å off its own minimum, or still the last one's. One k-point can split bonds that should be equal, by as much as 6% for a soft centre in a narrow gap, and so a splitting of that size doesn't show a real distortion. A guest's move off its site may be false too. Orbitals are Kohn–Sham ones at the supercell's one k-point, which misses the band edges, and count from that functional's own valence-band top with no correction for the cell's charge, so they aren't transition levels. The nearest atoms needn't all be bonded.", "host_band_edges_on_r²SCAN+rVV10's_structure_with_the_mean_potentials_aligned": {"r²SCAN+rVV10": {"valence_band_top_eV": 0.0, "conduction_band_bottom_eV": 1.03}, "HSE06": {"valence_band_top_eV": -0.29, "conduction_band_bottom_eV": 1.14}}, "host_static_permittivity_in_r²SCAN_principal_values": [5.9, 14.9, 14.9], "r²SCAN+rVV10": {"moments_and_shares": "within VASP's atomic spheres", "nearest_atoms_of_the_replaced_atom_Å": {"Mo": [2.4, 2.4, 2.4]}, "by_charge": {"0": {"no_atom_moved_in_this_functional": true, "nearest_atoms_Å": {"Mo": [2.43, 2.44, 2.45], "S": [3.01]}, "guest_off_its_site_Å": 0.01, "largest_move_of_a_host_atom_Å": 0.1, "the_cell's_moment_μB": 0, "highest_filled_orbital": {"eV": -0.55, "percent_on_the_guest": 4}, "lowest_empty_orbital": {"eV": 0.04, "percent_on_the_guest": 22}}, "-1": {"no_atom_moved_in_this_functional": true, "nearest_atoms_Å": {"Mo": [2.49, 2.49, 2.5]}, "guest_off_its_site_Å": 0.1, "largest_move_of_a_host_atom_Å": 0.05, "the_cell's_moment_μB": 1, "moment_on_the_guest_μB": 0.24, "highest_filled_orbital": {"eV": -0.24, "percent_on_the_guest": 13}, "lowest_empty_orbital": {"eV": 0.65, "percent_on_the_guest": 22}}, "-2": {"no_atom_moved_in_this_functional": true, "nearest_atoms_Å": {"Mo": [2.56, 2.57, 2.57], "S": [3.16, 3.16, 3.16, 3.16, 3.17, 3.17]}, "guest_off_its_site_Å": 0.23, "largest_move_of_a_host_atom_Å": 0.03, "the_cell's_moment_μB": 0, "highest_filled_orbital": {"eV": 0.24, "percent_on_the_guest": 22}, "lowest_empty_orbital": {"eV": 1.18, "percent_on_the_guest": 0}}}}, "HSE06": {"moments_and_shares": "Hirshfeld's and Voronoi's, in our DFT code", "nearest_atoms_of_the_replaced_atom_Å": {"Mo": [2.39, 2.39, 2.39]}, "by_charge": {"0": {"nearest_atoms_Å": {"Mo": [2.4, 2.4, 2.41], "S": [2.93]}, "guest_off_its_site_Å": 0.04, "largest_move_of_a_host_atom_Å": 0.1, "the_cell's_moment_μB": 0, "highest_filled_orbital": {"eV": -0.62, "percent_on_the_guest": 5}, "lowest_empty_orbital": {"eV": 0.46, "percent_on_the_guest": 37}}, "-1": {"nearest_atoms_Å": {"Mo": [2.47, 2.47, 2.47]}, "guest_off_its_site_Å": 0.07, "largest_move_of_a_host_atom_Å": 0.05, "the_cell's_moment_μB": 1, "moment_on_the_guest_μB": 0.48, "highest_filled_orbital": {"eV": -0.28, "percent_on_the_guest": 24}, "lowest_empty_orbital": {"eV": 1.07, "percent_on_the_guest": 35}}, "-2": {"no_atom_moved_in_this_functional": true, "nearest_atoms_Å": {"Mo": [2.55, 2.55, 2.55], "S": [3.16, 3.16, 3.16, 3.16, 3.17, 3.17]}, "guest_off_its_site_Å": 0.23, "largest_move_of_a_host_atom_Å": 0.03, "the_cell's_moment_μB": 0, "highest_filled_orbital": {"eV": 0.23, "percent_on_the_guest": 35}, "lowest_empty_orbital": {"eV": 1.61, "percent_on_the_guest": 0}}}}, "DD-RSH-CAM": {"moments_and_shares": "Hirshfeld's and Voronoi's, in our DFT code", "nearest_atoms_of_the_replaced_atom_Å": {"Mo": [2.39, 2.39, 2.39]}, "by_charge": {"0": {"nearest_atoms_Å": {"Mo": [2.41, 2.41, 2.42], "S": [2.93]}, "guest_off_its_site_Å": 0.03, "largest_move_of_a_host_atom_Å": 0.11, "the_cell's_moment_μB": 0, "highest_filled_orbital": {"eV": -0.59, "percent_on_the_guest": 6}, "lowest_empty_orbital": {"eV": 0.45, "percent_on_the_guest": 36}}, "-1": {"nearest_atoms_Å": {"Mo": [2.47, 2.47, 2.48]}, "guest_off_its_site_Å": 0.07, "largest_move_of_a_host_atom_Å": 0.05, "the_cell's_moment_μB": 1, "moment_on_the_guest_μB": 0.46, "highest_filled_orbital": {"eV": -0.24, "percent_on_the_guest": 26}, "lowest_empty_orbital": {"eV": 0.99, "percent_on_the_guest": 36}}, "-2": {"no_atom_moved_in_this_functional": true, "nearest_atoms_Å": {"Mo": [2.55, 2.55, 2.55], "S": [3.16, 3.16, 3.16, 3.16, 3.17, 3.17]}, "guest_off_its_site_Å": 0.23, "largest_move_of_a_host_atom_Å": 0.03, "the_cell's_moment_μB": 0, "highest_filled_orbital": {"eV": 0.24, "percent_on_the_guest": 35}, "lowest_empty_orbital": {"eV": 1.62, "percent_on_the_guest": 0}}}}}, "structure": {"host": {"relaxed_in": "r²SCAN+rVV10", "relaxed_by": "our DFT code", "cell": {"a": 3.175, "c": 18.585}, "sites": [["Mo", "3a", 0, 0, 0], ["S", "3a", 0, 0, 0.2497], ["S", "3a", 0, 0, 0.417]], "starting_structure": "a measured one from the Crystallography Open Database"}, "defect_in_r²SCAN+rVV10": {"supercell_vectors_Å": [[6.351, -3.667, -6.195], [0.0, 7.333, -6.195], [6.351, 3.667, 6.195]], "the_16_nearest_atoms_from_the_guest_by_charge_Å": {"0": [["Mo", 1.65, 0.94, -1.52], ["Mo", -1.65, 0.94, -1.52], ["Mo", 0.0, -1.9, -1.54], ["S", 0.0, 0.0, -3.01], ["S", 1.59, 2.78, 0.02], ["S", 3.21, -0.02, 0.01], ["S", 1.61, -2.77, 0.0], ["S", -1.59, 2.78, 0.02], ["S", -1.62, -2.77, 0.0], ["S", -3.21, -0.02, 0.01], ["S", 1.57, 0.9, 3.06], ["S", -1.57, 0.9, 3.06], ["S", 0.0, -1.83, 3.07], ["Mo", 0.0, 3.68, -1.55], ["Mo", 3.19, -1.85, -1.56], ["Mo", -3.19, -1.85, -1.56]], "-1": [["Mo", -1.62, 0.94, -1.65], ["Mo", 1.62, 0.94, -1.65], ["Mo", 0.0, -1.87, -1.66], ["S", 0.0, 0.0, -3.15], ["S", 1.59, -2.75, -0.1], ["S", -1.59, -2.75, -0.09], ["S", 3.18, -0.01, -0.09], ["S", -3.18, -0.01, -0.09], ["S", 1.58, 2.76, -0.09], ["S", -1.58, 2.76, -0.09], ["S", -1.58, 0.91, 2.97], ["S", 1.58, 0.91, 2.97], ["S", 0.0, -1.83, 2.97], ["Mo", -3.19, -1.84, -1.65], ["Mo", 3.19, -1.84, -1.65], ["Mo", 0.0, 3.68, -1.65]], "-2": [["Mo", -1.59, 0.92, -1.79], ["Mo", 1.59, 0.92, -1.79], ["Mo", 0.0, -1.83, -1.79], ["S", -3.15, 0.0, -0.22], ["S", -1.58, -2.73, -0.23], ["S", 1.58, -2.73, -0.23], ["S", 3.16, 0.0, -0.22], ["S", -1.57, 2.74, -0.22], ["S", 1.58, 2.74, -0.22], ["S", 0.0, 0.01, -3.31], ["S", 0.0, -1.83, 2.83], ["S", -1.58, 0.92, 2.83], ["S", 1.59, 0.92, 2.83], ["Mo", -3.18, -1.84, -1.78], ["Mo", 3.19, -1.84, -1.78], ["Mo", 0.0, 3.69, -1.77]]}}}, "notes": {"on all the methods": ["Charges from 0 to −2 were calculated, in a supercell of 48 atoms whose images lie 9.6 Å apart. There, at one mean-value k-point, away from Γ, VASP relaxed 34 defect structures with PBEsol, and then, with r²SCAN+rVV10, the best at each charge that the defect held. A relaxation stops, often at its first step in the second functional, once it is predicted to gain under 4 meV more in the first or 8 meV in the second (16 after its first step), and that gain is counted. One that runs out of steps may have up to 50 meV left. The size correction (after Kumagai and Oba) uses a static permittivity of 5.9 to 14.9 by axis. That correction takes the crystal as uniform, and served for the search's comparisons of sites, structures and spins in PBEsol and r²SCAN+rVV10, and for relaxation energies. For the formation energies and levels it was then replaced, in each functional and supercell, by a like correction for a Gaussian charge in a stack of dielectric slabs, one for each layer, with 0.7 Å of vacuum between them and the same overall permittivities. That includes a dipole across the nearest gap between layers, whose size was matched to the far atoms' potentials. None of the tests against measurements used the slabs. Of the structures in PBEsol, 12 began from random distortions on the reported site, at charges of 0, −1 and −2. Where PBEsol left other forms near the best there, the lowest few were relaxed in r²SCAN+rVV10 too. That stage found no clearly lower state that is counted. Each of two sites of S had its own search through the charges. The numbers here are for the site S2, on which the defect costs least in r²SCAN+rVV10, to within 0.05 eV, at a charge of 0.", "The levels on the other site are only for information, and are from r²SCAN+rVV10's energies in the first supercell, counted from HSE06's valence-band top. On S1 it costs as much in mid-gap, and has (0/−1) not settled; (−1/−2) at 1.19 eV. So a lower state on another site may have been missed.", "Only the nearest neighbours are listed, so longer bonds may be left out.", "An element's sites are numbered in the order in which the structure lists them.", "Every value leaves out spin–orbit coupling, which in r²SCAN+rVV10 narrows the host's gap by 0.03 eV (3%).", "The host was relaxed with its symmetry kept. On a coarser k-mesh that both codes took, VASP's gap with the supercell's PAW files differs from our DFT code's in HSE06 by +0.014 eV (+1.0%), and in DD-RSH-CAM by +0.005 eV (+0.4%).", "DD-RSH-CAM's share of exact exchange comes from the electronic permittivity in r²SCAN, and wasn't made self-consistent. Fitted to the screening in the random-phase approximation on r²SCAN's bands, its inverse range is 1.39 Å⁻¹.", "The search can still miss a lower structure. In 91 settled defects of a random sample, twelve further random starting structures at each charge that they held lowered the least energy at some Fermi level by over 0.1 eV in 11, in r²SCAN's first supercell. The median of those falls was 0.4 eV (17% of the gap), and the largest 1.9 eV. Counting unstable charges too, 27 of 424 states fell by over 0.1 eV. This record's values include no such further random structures.", "To scale any error here, 0.1 eV is 7% of this crystal's gap in HSE06. The tests and other runs of ours that the methods' notes cite mostly used earlier builds of the programs."], "on r²SCAN+rVV10": ["Aligned by the mean electrostatic potential, HSE06's valence-band top lies 0.29 eV below r²SCAN+rVV10's, and its conduction-band bottom 0.11 eV above r²SCAN+rVV10's, whose gap is 1.03 eV with the supercell's settings. Unless it is said below, a deep level stays put while those edges move, so its depth changes by that edge's shift.", "With r²SCAN+rVV10, VASP also relaxed the states that are stable or nearly so in a larger supercell, of 96 atoms whose images lie 12.7 Å apart, and corrected them likewise. That changed their energies by −0.06 eV at 0, 0.00 eV at −1 and −0.05 eV at −2. In that cell they and the perfect crystal were last relaxed with four k-points in place of one, which by itself changed their energies by up to 0.01 eV. The results include those changes, while the structures and the relaxation that follows a capture are the first cell's. Any other charge takes the change of the nearest one that was repeated. Counting from the valence-band top, the first cell alone gave (0/−1) at 0.28 eV; (−1/−2) at 1.15 eV. Not all of that is settled.", "It isn't clear whether one of its orbitals shifts with a band edge from r²SCAN to HSE06, which leaves its donor level and its acceptor level unsettled.", "At a charge of −2, it has 3 Mo at 2.57 Å, where S had 3 Mo at 2.40 Å. At a charge of −1, with one unpaired electron and 34% of the atoms' spin on one Si, it has 3 Mo at 2.49 Å, where S had 3 Mo at 2.40 Å. At a charge of 0, it has 3 Mo at 2.44 Å, where S had 3 Mo at 2.40 Å.", "At a charge of 0 the defect can capture an electron from the conduction-band bottom, which frees 1.09 eV. The atoms then move, by 1.1 amu^½ Å in mass-weighted distance, and give 0.08 eV to phonons, so the emission peaks at 1.01 eV. They relax too little within the cell for the phonons' energy to be told from noise, but by a classical estimate the band is 0.15 eV wide at half its height at 300 K. As it came, that energy is 35 meV, for a Huang–Rhys factor of 2.3, which is only for information. The two states' parabolas cross 3.1 eV up, which is the classical barrier to capture without light. Any error in HSE06's gap passes into these energies. With so little relaxation the barrier can't be told from noise either. In our tests of an earlier version of this method in GaN, emission peaks were 0.15 to 0.9 eV too low, or 4 to 26% of its gap.", "Each layer's mean position in its plane was held, since in a supercell one defect can make whole layers slide, as it couldn't in a large crystal. No run was made at a positive charge, since the search stops where PBEsol shows no level of the defect's own for more holes, so such a state isn't ruled out.", "These numbers aren't settled, and are only for information. Counted from the valence-band top, the runs put the level (0/−1) at 0.34 eV.", "The chemical potentials rest on energies at 0 K in r²SCAN+rVV10, by our DFT code, of the elements, the host and any competing phases, each relaxed within its symmetry and searched for lower magnetic states in small cells. Those phases were picked from lists of known and predicted crystals by earlier calculations and learned potentials' estimates, so one may have been missed. Unmeasured cells that seem to be only the host with a little of the guest weren't counted.", "The formation energy depends only on the difference between the two chemical potentials, and other pairs may give the same."], "on HSE06": ["Our DFT code then relaxed the perfect cell and three of the defect's structures in HSE06, on the same lattice but without dispersion forces. The perfect cell's atoms moved by up to 0.02 Å, which gained 0.12 eV, and the defect's structures were given the same moves beforehand. The valence-band top and the gap of 1.30 eV are HSE06's by our DFT code for the crystal's own cell, whose atoms were relaxed likewise, but on a k-mesh and with its symmetry kept. That narrowed the gap by 0.13 eV.", "At each structure's end our DFT code searched for a lower electronic state, with the net spin free. The atoms were held in that search, so it can miss a state that is lower only once they have moved. For the states that count it found none more than 0.03 eV lower.", "With r²SCAN+rVV10, VASP also relaxed the states that are stable or nearly so in a larger supercell, of 96 atoms whose images lie 12.7 Å apart, and corrected them likewise. That changed their energies by −0.06 eV at 0, 0.00 eV at −1 and −0.05 eV at −2. In that cell they and the perfect crystal were last relaxed with four k-points in place of one, which by itself changed their energies by up to 0.01 eV. HSE06 wasn't run in that cell, and its energies at those charges are given the same changes. Any other charge takes the change of the nearest one that was repeated.", "No positive state was found to be stable in the gap.", "Counting from the valence-band top, the study from r²SCAN+rVV10's energies, in HSE06's gap of 1.43 eV on r²SCAN's structure, has (0/−1) at 0.34 eV; (−1/−2) at 1.10 eV. Not all of that study's levels are settled.", "At a charge of −2, it has 3 Mo at 2.55 Å, where S had 3 Mo at 2.39 Å. At a charge of −1, with one unpaired electron and 46% of the atoms' spin on one Si, it has 3 Mo at 2.47 Å, where S had 3 Mo at 2.39 Å. At a charge of 0, it has 3 Mo at 2.41 Å and 1 S at 2.93 Å, where S had 3 Mo at 2.39 Å and 1 S at 3.07 Å.", "The defect's own relaxation in HSE06 gained 0.02 eV at 0, 0.01 eV at −1 and 0.00 eV at −2.", "The atoms then move, by 1.2 amu^½ Å in mass-weighted distance, and give 0.16 eV to phonons, so the emission peaks at 0.86 eV. By the forces that set off that motion, the phonons' mean energy is 36 meV, and so the Huang–Rhys factor is 4.4. That makes the band 0.18 eV wide at half its height in the cold, and 0.23 eV at 300 K. The two states' parabolas cross 1.2 eV up, which is the classical barrier to capture without light. Any error in HSE06's gap passes into these energies. Stiff modes rule the phonons' mean energy, so the Huang–Rhys factor is a lower bound. This hybrid's light, as it's calculated here, wasn't checked against measurement.", "Each layer's mean position in its plane was held, since in a supercell one defect can make whole layers slide, as it couldn't in a large crystal. No run was made at a positive charge, since the search stops where PBEsol shows no level of the defect's own for more holes, so such a state isn't ruled out. That near the conduction-band bottom, and at so high a charge, (−1/−2) may not lie in the gap at all, given the error of the correction for the cell's size."], "on DD-RSH-CAM": ["Our DFT code then relaxed the perfect cell and three of the defect's structures in DD-RSH-CAM, on the same lattice but without dispersion forces. The perfect cell's atoms moved by up to 0.02 Å, which gained 0.13 eV, and the defect's structures were given the same moves beforehand. The valence-band top and the gap of 1.32 eV are DD-RSH-CAM's by our DFT code for the crystal's own cell, whose atoms were relaxed likewise, but on a k-mesh and with its symmetry kept. That narrowed the gap by 0.13 eV. DD-RSH-CAM's share of exact exchange falls from 100% at short range to 8% at long range, which is the inverse of the crystal's electronic permittivity, and is half way between at 0.3 Å. Where a band edge is made of d levels whose shell isn't full, DD-RSH-CAM's gap can be far too wide: by 1 to 3 eV in the monoxides from MnO to NiO (Liu et al., 2020, J. Phys.: Condens. Matter 32, 015502). In our tests it is 0.7 eV too wide in TiO₂, whose shell is empty, and in LiCoO₂, whose cobalt has no moment, it is 6.5 eV where HSE06 gives 4.2.", "At each structure's end our DFT code searched for a lower electronic state, with the net spin free. The atoms were held in that search, so it can miss a state that is lower only once they have moved. For the states that count it found none more than 0.03 eV lower.", "With r²SCAN+rVV10, VASP also relaxed the states that are stable or nearly so in a larger supercell, of 96 atoms whose images lie 12.7 Å apart, and corrected them likewise. That changed their energies by −0.06 eV at 0, 0.00 eV at −1 and −0.05 eV at −2. In that cell they and the perfect crystal were last relaxed with four k-points in place of one, which by itself changed their energies by up to 0.01 eV. DD-RSH-CAM wasn't run in that cell, and its energies at those charges are given the same changes. Any other charge takes the change of the nearest one that was repeated.", "As the Fermi level rises through the gap, the defect's charge goes from 0 to −1, then −2. (0/−1) lies 0.29 eV above the valence-band top and 1.04 eV below the conduction-band bottom. (−1/−2) lies 0.98 eV above the valence-band top and 0.34 eV below the conduction-band bottom. No positive state was found to be stable in the gap.", "Counting from the valence-band top, the study from r²SCAN+rVV10's energies, in HSE06's gap of 1.4 eV, has (0/−1) at 0.34 eV; (−1/−2) at 1.10 eV. That puts (0/−1) 1.09 eV and (−1/−2) 0.33 eV below HSE06's conduction-band bottom. Not all of that study's levels are settled.", "At a charge of −2, it has 3 Mo at 2.55 Å, where S had 3 Mo at 2.39 Å. At a charge of −1, with one unpaired electron and 43% of the atoms' spin on one Si, it has 3 Mo at 2.47 Å, where S had 3 Mo at 2.39 Å. At a charge of 0, it has 3 Mo at 2.41 Å and 1 S at 2.93 Å, where S had 3 Mo at 2.39 Å and 1 S at 3.07 Å.", "The defect's own relaxation in DD-RSH-CAM gained 0.02 eV at 0, 0.01 eV at −1 and 0.00 eV at −2.", "At a charge of −2 the defect can capture a hole from the valence-band top, which frees 0.98 eV. The atoms then move, by 1.2 amu^½ Å in mass-weighted distance, and give 0.14 eV to phonons, so the emission peaks at 0.83 eV. By the forces that set off that motion, the phonons' mean energy is 34 meV, and so the Huang–Rhys factor is 4.2. That makes the band 0.17 eV wide at half its height in the cold, and 0.22 eV at 300 K. The two states' parabolas cross 1.2 eV up, which is the classical barrier to capture without light. Any error in DD-RSH-CAM's gap passes into these energies. Stiff modes rule the phonons' mean energy, so the Huang–Rhys factor is a lower bound. This hybrid's light, as it's calculated here, wasn't checked against measurement.", "Each layer's mean position in its plane was held, since in a supercell one defect can make whole layers slide, as it couldn't in a large crystal. No run was made at a positive charge, since the search stops where PBEsol shows no level of the defect's own for more holes, so such a state isn't ruled out."]}, "run_times": ["HSE06 single point, with a search for lower states, in our DFT code (48 atoms): 139 s on 8 vCPUs (AMD EPYC).", "HSE06 relaxation, with a search for lower states, in our DFT code, 4 runs (48 atoms): 68 to 489 s each on 8 vCPUs (AMD EPYC, Intel Xeon).", "HSE06 band edges of the host in our DFT code (3 atoms): 7 s on 16 vCPUs (AMD EPYC).", "HSE06 relaxation of the host's own cell in our DFT code (3 atoms): 12 s on 8 vCPUs (AMD EPYC).", "HSE06 band edges of the host in our DFT code (3 atoms): 26 s on 8 vCPUs (Intel Xeon).", "DD-RSH-CAM single point, with a search for lower states, in our DFT code, 2 runs (48 atoms): 165 to 247 s each on 8 vCPUs (AMD EPYC).", "DD-RSH-CAM relaxation, with a search for lower states, in our DFT code, 4 runs (48 atoms): 103 to 450 s each on 8 vCPUs (AMD EPYC, Intel Xeon).", "DD-RSH-CAM band edges of the host in our DFT code (3 atoms): 7 s on 16 vCPUs (AMD EPYC).", "DD-RSH-CAM relaxation of the host's own cell in our DFT code (3 atoms): 15 s on 8 vCPUs (Intel Xeon).", "DD-RSH-CAM band edges of the host in our DFT code (3 atoms): 17 s on 8 vCPUs (Intel Xeon).", "HSE06 single point, with a search for lower states, in our DFT code (48 atoms): 13 s on one H100.", "HSE06 single point of a reference in our DFT code, 2 runs (2 to 32 atoms): 7 to 44 s each on 8 vCPUs (AMD EPYC).", "r²SCAN+rVV10 single point, with a search for lower states, in our DFT code, 4 runs (48 atoms): 42 to 83 s each on 8 vCPUs (AMD EPYC).", "r²SCAN+rVV10 single point of a reference in our DFT code, 2 runs (2 to 32 atoms): 3 to 9 s each on 8 vCPUs (AMD EPYC, Intel Xeon).", "G₀W₀ of the host in our DFT code (3 atoms): 116 s on 16 vCPUs (Intel Xeon).", "G₀W₀ of a doped supercell in our DFT code (48 atoms): 37 s on 16 vCPUs (AMD EPYC)."]}